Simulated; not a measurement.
{"formula": "Rb2ZrBr8", "space_group": "C2/m", "property": "spin–orbit splittings at the band edges", "method": {"name": "r²SCAN with spin–orbit coupling", "program": "dft", "known_error": "In our tests on 11 semiconductors with no atom heavier than tellurium, r²SCAN's split-off energies were typically 5% under the measured ones (in Carrier and Wei, arXiv:cond-mat/0403409), while its gaps are usually too narrow, and its spin splittings have had only one test against measurement (Sakano et al., arXiv:1205.3005)."}, "notes": ["The bands, and so the gap, were made self-consistent with spin–orbit coupling, with no atom moved.", "The crystal has an inversion, which with time reversal keeps every level twofold, so no band's spins are split.", "Coordinates of k are in the reciprocal axes of the conventional cell.", "The remaining notes are on the crystal's structure and ground state.", "The gap of a halide in r²SCAN+rVV10 is typically 25 to 35% too narrow, by our tests."], "structure": {"cell": {"a": 11.381, "b": 10.979, "c": 8.141, "beta": 121.73}, "sites": [["Rb", "4i", 0.205, 0, 0.6173], ["Zr", "2a", 0, 0, 0], ["Br", "4i", 0.2703, 0, 0.261], ["Br", "4i", 0.4377, 0, 0.0827], ["Br", "8j", 0.032, 0.1671, 0.7948]], "relaxed_in": "r²SCAN+rVV10", "starting_structure": "a calculated one from the Alexandria database"}, "values": {"r²SCAN_gap_without_the_coupling_eV": 2.12, "r²SCAN_gap_with_the_coupling_eV": 2.1, "valence_top_at": "zone-boundary point k = (0, 1, 0)", "conduction_bottom_at": "zone-boundary point k = (0.5, 0.5, −0.5)", "valence_spin_splitting_meV": 0, "valence_spin_splitting_coefficient_α_eV_Å": 0, "conduction_spin_splitting_meV": 0, "conduction_spin_splitting_coefficient_α_eV_Å": 0}, "ground_state": {"method": "r²SCAN+rVV10", "program": "dft", "energy_above_hull_meV_per_atom": 91, "magnetic_order": "none"}, "notes_on_the_results": {"notes": ["Without the coupling, neither edge is a threefold level that lies clear of the other bands, so no split-off energy is given."]}, "run_times": {"this_property": ["r²SCAN single point, 2 runs (11 atoms): 6 s (24 k-points) and 20 s (100 k-points) on 4 vCPUs (Intel Xeon).", "r²SCAN single point with band energies, 2 runs (11 atoms, 24 k-points): 11 s (bands at 47 k-points) and 13 s (bands at 69 k-points) on 16 vCPUs (Intel Xeon).", "r²SCAN+SOC single point with band energies (11 atoms, 24 k-points, with a search for the band edges over many further k-points): 17 s on 16 vCPUs (Intel Xeon).", "Together these used 13 vCPU-minutes."]}}